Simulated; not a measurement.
{"formula": "BAs", "space_group": "F-43m", "property": "the electronic and static permittivities, Born charges and optical vibrations at Γ", "method": {"name": "the dielectric response, starting from the crystal as relaxed in PBE0", "program": "our DFT code", "run_in": "PBE0", "by_quantity": ["birefringence: PBE0, of the electrons alone, at long wavelengths; in size", "refractive index: PBE0, of the electrons alone, at long wavelengths"], "in_general": "Perturbation theory gives the electronic permittivity and, except in most magnets, the Born charges. Where it can't take the ground state's functional, another stands in. Harmonic vibrations give the ions' part. Against measurements, r²SCAN's electronic permittivity was typically 5% off (HSE06's 2%), at worst 31% high or 66% low, and the top frequency 3%. Across 120 crystals, r²SCAN's static permittivity was typically 4% off below 20, and 21% above. Our DFT code gives the electrons' response and force constants. A repeat uses VASP. Our own scripts take slopes where runs give only forces or Berry phases, impose symmetry and sum rules, find the modes, and apply Gonze and Lee's formulas.", "caveats": ["Our DFT code calculated the response to a field and the vibrations at Γ by perturbation theory in PBE0, for the relaxed crystal. The field's k-mesh was a little too coarse. So the response is corrected by two thirds of the change that r²SCAN shows from that mesh to a converged one, since HSE06's electronic permittivity changed by about that share in our tests."]}, "values": {"electronic_permittivity": 8.8, "static_permittivity": 8.9, "refractive_index": 2.966, "birefringence": 0, "lowest_optical_vibration_at_Γ_in_cm⁻¹": 721, "highest_vibration_at_Γ_without_the_longitudinal_shift_in_cm⁻¹": 721, "highest_vibration_at_Γ_with_the_longitudinal_shift_in_cm⁻¹": 724}, "structure": {"cell": {"a": 4.771}, "sites": [["B", "4a", 0, 0, 0], ["As", "4c", 0.25, 0.25, 0.25]], "relaxed_in": "PBE0", "starting_structure": "a measured one from the Crystallography Open Database"}, "notes_on_the_results": {"notes": ["Our DFT code calculated the response to a field and the vibrations at Γ by perturbation theory in PBE0, for the relaxed crystal. The field's k-mesh was a little too coarse. So the response is corrected by two thirds of the change that r²SCAN shows from that mesh to a converged one, since HSE06's electronic permittivity changed by about that share in our tests. Uncorrected, its mean is 8.59.", "Electronic permittivity ε∞, with the ions held: 8.80. Well below the gap and above the vibrations, the mean gives a refractive index of 2.966.", "Born charges in e, as means over directions: B −0.45, As +0.45.", "Static permittivity, with the ions free and the cell held: 8.87. The ions' part comes from the vibration at 721 cm⁻¹, whose kinetic energy is 87% B and 13% As.", "Optical vibrations at Γ, without the longitudinal shift, in cm⁻¹: 721* (×3). Those marked * are infrared-active. With the field that a long polar wave brings, the highest frequency in any direction is 724 cm⁻¹."]}, "run_times": {"this_calculation": ["Our DFT code, PBE0 DFPT Γ-point phonons with their ground state (2 atoms, 7×7×7 k-mesh): 61 s on 16 vCPUs (Intel Xeon).", "Our DFT code, PBE0 single point (2 atoms, 5×5×5 k-mesh): 2 s on 16 vCPUs (Intel Xeon).", "Our DFT code, PBE0 DFPT permittivity and Born charges with their ground state, 2 runs (2 atoms): 5 s (5×5×5 k-mesh) and 23 s (7×7×7 k-mesh) on 16 vCPUs (Intel Xeon).", "Our DFT code, r²SCAN DFPT permittivity and Born charges with their ground state, 2 runs (2 atoms, 7×7×7 k-mesh): 11 s and 16 s (8×8×8 k-mesh for the field's response in a reduced basis) on 4 vCPUs (Intel Xeon).", "Together these used 26 vCPU-minutes."]}}